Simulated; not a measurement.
{"formula": "La5Ga3", "space_group": "P4/ncc", "property": "relaxed structure and formation energy", "method": {"name": "r²SCAN", "program": "dft", "known_error": "On alloys and other crystals with few anions or none in our tests, it missed measured formation enthalpies by 0.05 eV per atom and volumes by 1.5% on average. Its competing phases and elements may have used one too. Put on one zero, their energies agreed within 0.13 meV per atom in nine of ten, but about one magnetic run in fifty ended in another state."}, "notes": ["The hull is built from a list of measured and predicted phases of these elements, in the same method. Most of those were relaxed by a learned potential and then loosely by DFT, which in a few left the potential's cell as it was.", "The states at the Fermi level are averaged over about 0.1 eV.", "A label such as La1 counts that element's sites, in the structure's order.", "The formation energy is relative to double hcp La and α-Ga."], "caution": "Some of these results are doubtful; see the notes after them.", "structure": {"origin_choice": 2, "cell": {"a": 8.071, "c": 14.77}, "sites": [["La", "4c", 0.25, 0.25, 0.2132], ["La", "16g", 0.0631, 0.5884, 0.103], ["Ga", "4c", 0.25, 0.25, 0.0028], ["Ga", "8f", 0.1338, 0.8662, 0.25]], "relaxed_in": "r²SCAN", "before_relaxation": {"source": "a measured one from the Crystallography Open Database", "space_group": "P4/ncc", "origin_choice": 2, "cell": {"a": 8.068, "c": 14.756}, "sites": [["La", "4c", 0.25, 0.25, 0.2197], ["La", "16g", 0.0659, 0.589, 0.1017], ["Ga", "4c", 0.25, 0.25, 0.0045], ["Ga", "8f", 0.1332, 0.8668, 0.25]]}}, "values": {"formation_energy_eV_per_atom": -0.558, "energy_above_hull_meV_per_atom": 0, "cohesive_energy_eV_per_atom": 4.08, "band_gap_eV": 0.0, "states_at_fermi_level_per_eV_per_atom": 0.77, "unenhanced_sommerfeld_coefficient_mJ_per_K2_per_mol_of_atoms": 1.81, "density_g_per_cm3": 6.24, "volume_Å3_per_atom": 30.07, "magnetic_order": "ferromagnetic", "kind_of_order_is_decided_in_this_method": false, "net_moment_μB_per_formula_unit": 1.05, "dimensions_of_bonding": 3, "is_polar": false, "nearest_neighbours_Å": {"Ga–Ga": 2.65, "La–Ga": 3.11}, "neighbours": {"La1": "5 Ga (1 at 3.11 and 4 at 3.28 Å) and 8 La (4 at 3.52 and 4 at 3.93 Å)", "La2": "5 Ga at 3.17 to 3.45 Å and 6 La at 3.51 to 4.02 Å", "Ga1": "9 La (1 at 3.11, 4 at 3.24 and 4 at 3.45 Å)", "Ga2": "1 Ga at 2.65 Å and 8 La at 3.17 to 3.29 Å"}, "lowest_mixture_of_other_formulas": [{"formula": "La3Ga2", "space_group": "C2/c", "share_of_atoms": 0.625, "formation_energy_eV_per_atom": -0.583, "structure_is_by_analogy": true}, {"formula": "La2Ga", "space_group": "Pnma", "share_of_atoms": 0.375, "formation_energy_eV_per_atom": -0.494, "structure_is_by_analogy": true}], "energy_above_that_mixture_meV_per_atom": -8}, "measured": ["Measured at an unlisted temperature: a = 8.068 Å and c = 14.756 Å (Zhao and Corbett, Journal of Alloys and Compounds 210, 1, 1994; COD 1528254). The relaxed volume is 0.2% larger. In the measured cell, the relaxed fractional coordinates put every atom within 0.10 Å of its measured place.", "Measured: volume 30.02 Å³/atom (diffraction)."], "notes_on_the_results": {"notes": ["DFT reaches this structure both by itself and after a learned potential has taken the relaxation's first steps. No distortion of lower symmetry was looked for, except any that an order of spins or orbitals brings, so the crystal may be unstable against one.", "Learned potentials relaxed some other structures of this formula and put them higher, and DFT didn't calculate them, so one may still be lower. The nearest are in space groups I4/mcm, C2/m and P6_3/mcm, and are estimated to lie about 35, 40 and 70 meV per atom higher.", "The relaxed crystal is itself among the listed phases, one from the Materials Project, and the Materials Project or the COD lists a sample in its space group.", "The magnetic order is undecided, since a rougher run with opposed spins, which are slight within the atomic spheres, ended near or below parallel spins and wasn't followed up. DFT often gives a metal weak moments that the real one lacks, so this one's may not be real."]}, "run_times": {"relaxation_and_ground_state": ["The learned potential PET-MAD, first guess at the structure, which DFT may not use (32 atoms): 11 s on 4 vCPUs (AMD EPYC).", "r²SCAN single point, 17 runs: from 17 s (32 atoms, 75 k-points, light settings) to 6.2 min (32 atoms, 75 k-points, spin-polarised, light settings) on 16 vCPUs (AMD EPYC), summing to 33 min.", "r²SCAN relaxation, 4 runs (32 atoms): from 39 s (75 k-points, 6 steps) to 2.1 min (75 k-points, spin-polarised, 7 steps) on 16 vCPUs (AMD EPYC), summing to 5.0 min.", "r²SCAN single point with band energies (32 atoms, 100 k-points, bands at 45 k-points, spin-polarised): 2.7 min on 16 vCPUs (AMD EPYC).", "Together these used 11 vCPU-hours."]}}